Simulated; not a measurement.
{"formula": "ErBiW2O9", "space_group": "Pnma", "property": "the band gap in LAK, TASK, mTASK or HLE17, semilocal stand-ins for a hybrid", "method": {"name": "a meta-GGA made for gaps, starting from the crystal as relaxed in r²SCAN", "program": "VASP 6.6.1", "settings": {"functional": "mTASK"}, "run_in": "mTASK", "in_general": "Each meta-GGA is self-consistent on the ground state's structure and magnetic order, without spin–orbit coupling. Against measured gaps, our mean signed errors for s–p semiconductors and for insulators over 4.5 eV were: TASK +0.1 and −0.5 eV, mTASK +0.4 and +0.5, LAK −0.2 and −2.4, HLE17 −0.3 and −1.7, and r²SCAN −0.6 and −2.5. All were low for oxides with empty d shells, and TASK averaged −0.7 in oxides and fluorides. VASP gives the levels, and our own scripts find the band edges. Any check in GPAW calls Libxc through a wrapper of our own for LAK and HLE17, and makes some of its PAW files afresh.", "caveats": ["With Tl, Pb or Bi, mTASK's gaps lay 1.0 eV over the measured ones on average in our six tests, partly for want of spin–orbit coupling.", "Our PAW files hold the 4f electrons of Er in the core, as those of a trivalent ion, so its 4f moments and levels are left out unless a method treats that shell by name."]}, "notes": ["With Tl, Pb or Bi, mTASK's gaps lay 1.0 eV over the measured ones on average in our six tests, partly for want of spin–orbit coupling."], "structure": {"cell": {"a": 31.866, "b": 5.627, "c": 3.935}, "sites": [["Er", "4c", 0.1678, 0.25, 0.2371], ["Bi", "4c", 0.0277, 0.25, 0.7872], ["W", "4c", 0.2937, 0.25, 0.2957], ["W", "4c", 0.4199, 0.25, 0.7906], ["O", "4c", 0.2387, 0.25, 0.229], ["O", "4c", 0.2975, 0.25, 0.7482], ["O", "4c", 0.426, 0.25, 0.2453], ["O", "8d", 0.0292, 0.5213, 0.2383], ["O", "8d", 0.1141, 0.5012, 0.2366], ["O", "8d", 0.1788, 0.0283, 0.7326]], "relaxed_in": "r²SCAN", "starting_structure": "a calculated one from the Materials Project"}, "values": {"band_gap_in_mTASK_in_eV": 3.86, "excess_of_the_least_direct_gap_over_the_band_gap_in_mTASK_in_eV": 0.22}, "notes_on_the_results": {"notes": ["Band gap in mTASK, by VASP, on the structure that r²SCAN gave: 3.86 eV, indirect, from a point near k = (0, 0.4, 0.5) to Γ. The least direct gap is 4.08 eV, at a point near k = (0, 0.23, 0). Here k is in the reciprocal axes of the conventional cell.", "Band gap in r²SCAN itself, by our DFT code in the ground state: 3.27 eV, indirect, from a point near k = (0, 0.4, 0.5) to Γ."]}, "run_times": {"this_calculation": ["VASP, mTASK ground state and band-edge search (52 atoms, 20 k-points): 1.8 h on 16 vCPUs (AMD EPYC)."]}}